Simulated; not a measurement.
{"formula": "Si", "space_group": "Cmcm", "property": "electric field gradients and quadrupole couplings", "method": {"name": "r²SCAN", "program": "dft", "known_error": "In our tests on 74 crystals, 83 quadrupole couplings of various elements lay typically 10% from the measured ones, and within 25% four times in five, though small ones can be far off."}, "notes": ["The gradients are for atoms at rest. Vzz is the tensor's principal value of largest size. A site's number counts its element's sites in the structure's order.", "The remaining notes are on the crystal's structure and ground state.", "A crystal with this formula and space group has been made, but this one began from another, predicted structure, and needn't have the same arrangement of atoms.", "The gap in r²SCAN is typically 20 to 30% too narrow, by our tests."], "caution": "Some of these results are doubtful; see the notes after them.", "structure": {"cell": {"a": 3.844, "b": 17.327, "c": 7.459}, "sites": [["Si", "4c", 0, 0.1985, 0.25], ["Si", "4c", 0, 0.7765, 0.25], ["Si", "8f", 0, 0.1312, 0.5205], ["Si", "8f", 0, 0.4428, 0.086]], "relaxed_in": "r²SCAN", "starting_structure": "a calculated one from the Open Quantum Materials Database"}, "values": {"sites": {"Si1": {"Vzz_1e21_V_per_m2": -0.49, "asymmetry": 0.91, "Vzz_axis": "along c"}, "Si2": {"Vzz_1e21_V_per_m2": -0.41, "asymmetry": 0.52, "Vzz_axis": "along b"}, "Si3": {"Vzz_1e21_V_per_m2": -0.47, "asymmetry": 0.54, "Vzz_axis": "towards a neighbouring Si"}, "Si4": {"Vzz_1e21_V_per_m2": 1.29, "asymmetry": 0.15, "Vzz_axis": "at 69° to its shortest bond (to Si)"}}}, "ground_state": {"method": "r²SCAN", "program": "dft", "energy_above_hull_meV_per_atom": 48, "magnetic_order": "none"}, "notes_on_the_results": {"notes": ["By Löwdin's projections, Si1's p orbital along the axis of Vzz holds 0.93 electrons, and the two across it 0.94 each on average; Si3's p orbital along the axis of Vzz holds 0.93 electrons, and the two across it 0.93 each on average; Si4's p orbital along the axis of Vzz holds 0.92 electrons, and the two across it 0.93 each on average. These counts move charge from anions to cations, so they compare only between sites with like neighbours, and to about 0.03 electron. In our tests an imbalance of under 0.2 electron followed the gradient poorly.", "Where the asymmetry is near 1, Vzz's sign and axis say little.", "The remaining notes are on the crystal's structure and ground state.", "Another structure of this formula, a measured one (COD 4104917) in space group Fd-3m, lies 48 meV per atom below the crystal."]}, "run_times": {"this_property": ["r²SCAN single point with electric field gradients (12 atoms, 200 k-points): 8 s on 4 vCPUs (AMD EPYC).", "r²SCAN single point (12 atoms, 200 k-points): 12 s on 4 vCPUs (Intel Xeon).", "Together these used 80 vCPU-seconds."]}}